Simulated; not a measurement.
{"material": "amorphous SiO₂/largely crystalline HfO₂ with an oxide layer of 50% Li and 50% Nb", "family": "dipole layers between amorphous silica and largely crystalline hafnia", "design": {"dopant": "Li", "codopant": "Nb", "share": 50}, "added_cations_1e14_per_cm2": {"Li": 3.63, "Nb": 3.63}, "method": "Learned potentials made this structure. NEP89 quenched the two films, and PET-MAD relaxed them, and then, with every mass set to 25 u, melted the middle of the stack at 5000 K, held it at 3200 K for 4.5 ps, cooled it to 1400 K in 9 ps and then to 100 K, and relaxed it. r²SCAN at 500 eV (PAW, Γ point, dipole correction) then relaxed it for up to 12 steps, towards 0.12 eV/Å. Atoms tagged 0 stayed where the potentials put them, and those tagged 2 moved as one body. The undoped stacks' and crystalline oxides' values were calculated beforehand in the DFT code, with the same PAW files. A threshold shift is the vacuum step of a blank, which is the same stack with a layer of HfO₂, less this stack's.", "check_against_measurements": "This method missed its check: for six elements, differences between mean shifts were 0.32 V off, where 0.25 was allowed and predicting no change gives 0.44. That supports a large change's direction, and not its size. The other quantities are unchecked. No measured shift was compared for Li. No measured shift was compared for Nb.", "limits": "There is no silicon channel, gate metal or fixed charge, and the layer was put at the interface by hand. The potentials have no explicit long-range electrostatics. PET-MAD's energies favour large dipoles more than r²SCAN's do, so it probably exaggerates differences between layers. The slab's free faces can set its gap. The melt's height is fixed by an assumed volume for each oxide, which the added thickness mostly repeats.", "note": "This is one small glass. Its step scatters from glass to glass by 0.6 to 1.2 V, depending on the layer, so only the mean of many is a prediction. A state's shares are as the DFT code divides it among the atoms, and another division would give other shares.", "zero_of_the_shifts": "The blank only adds HfO₂ to HfO₂, which should shift nothing, yet its vacuum step lies 0.26 ± 0.05 V from that of the stack with no layer, for an unknown cause. So the zero of these shifts is unsure by about that much, and those from the blank were mostly more negative than the measured ones.", "threshold_shift_of_all_cells_V": {"mean": -0.575, "standard_error": 0.079, "cells": 125, "mean_from_the_stack_with_no_layer": -0.315}, "r2SCAN": {"vacuum_step_hafnia_less_silica_eV": -0.472, "slab_gap_eV": 3.688, "highest_filled_state_shares": {"O": 0.95, "Si": 0.0, "Hf": 0.05, "Li": 0.0, "Nb": 0.0}, "lowest_empty_state_shares": {"O": 0.31, "Si": 0.02, "Hf": 0.02, "Li": 0.01, "Nb": 0.64}, "threshold_shift_V": -0.302, "largest_force_left_eV_per_angstrom": 0.096, "dopants": {"Li": {"effective_coordination_number": 3.43, "oxygen_bond_angstrom": 1.974, "share_of_its_oxygens_on_Si": 0.08, "share_of_its_oxygens_on_Hf": 0.77}, "Nb": {"effective_coordination_number": 4.25, "oxygen_bond_angstrom": 1.889, "share_of_its_oxygens_on_Si": 0.26, "share_of_its_oxygens_on_Hf": 0.58}}, "Si_O_Si_bridges": 45, "oxygens_on_one_Si": 6, "O_O_bonds": 0}, "structure_from_the_learned_potentials": {"cell_angstrom": [10.5, 10.5, 29.0], "elements": "O O O O O O Si O O O O Si O Si O O O O O O Si Si O O O Si O O Si Si O O Si O O O Si Si O O O Si O Si O Si O O O O O Si Si Si O O Si Si O Si O Si O Si O O O Si O O O Si O O O Hf O O O Hf Hf Hf O O O Hf Hf O O O O O O O O O O O Hf O O Hf O Hf O Hf O O Hf Hf O O Hf O O Hf Hf Hf O O O O O Hf Hf Hf O O O O O O Hf O O O Hf Hf O O Hf Hf O O Li O Nb O Li Li O O O O Nb O Nb O Nb O Li O O O", "tags": "10001101011011010100010001101011110100110100101110011000110110110010001012112222121121221212222111111221211221212112211222212111121221121112221211111111111111111111", "positions_angstrom": [[0.266, 5.373, 12.79], [0.661, 9.747, 8.329], [6.392, 0.08, 6.065], [7.056, 6.276, 7.954], [9.51, 1.127, 12.03], [6.743, 4.35, 9.967], [3.548, 4.322, 8.576], [1.495, 0.075, 12.662], [1.014, 5.761, 5.706], [1.831, 9.042, 10.59], [5.826, 9.521, 17.872], [2.032, 4.522, 6.005], [4.629, 6.535, 12.026], [7.328, 8.984, 9.882], [0.21, 8.219, 6.211], [8.721, 2.002, 9.595], [8.786, 9.761, 7.054], [3.732, 5.335, 9.82], [6.623, 9.384, 8.479], [3.448, 2.837, 9.224], [7.683, 5.137, 8.885], [5.174, 8.072, 12.045], [4.848, 4.446, 7.607], [6.923, 8.059, 6.129], [3.56, 4.6, 5.354], [9.774, 6.907, 9.503], [5.054, 3.966, 11.795], [0.083, 6.417, 8.118], [1.584, 10.227, 9.546], [8.781, 2.547, 8.079], [6.11, 8.278, 10.719], [2.661, 4.83, 12.155], [2.181, 9.128, 12.166], [6.587, 6.893, 15.591], [0.452, 0.403, 5.951], [1.024, 2.764, 12.204], [10.4, 6.648, 6.508], [6.131, 1.59, 6.632], [0.332, 6.971, 10.702], [8.664, 5.842, 14.75], [1.228, 3.154, 5.556], [1.372, 4.192, 12.868], [7.602, 1.926, 7.191], [0.953, 1.858, 6.517], [8.743, 8.205, 9.522], [5.069, 4.354, 6.0], [8.769, 5.726, 9.912], [3.819, 8.998, 12.276], [7.1, 2.238, 11.584], [2.431, 1.623, 7.127], [10.278, 2.245, 7.572], [0.626, 1.245, 11.852], [8.272, 1.289, 10.976], [3.51, 1.493, 8.319], [5.62, 2.829, 5.68], [5.017, 1.381, 7.785], [8.081, 4.413, 14.228], [6.636, 3.788, 11.507], [8.871, 6.285, 6.021], [4.027, 5.164, 11.408], [0.895, 0.991, 10.276], [7.275, 6.494, 6.363], [7.435, 4.555, 12.725], [0.144, 6.932, 12.317], [2.263, 4.556, 7.617], [8.531, 4.134, 7.947], [7.708, 10.311, 10.714], [10.399, 9.663, 6.884], [6.222, 5.468, 5.608], [3.064, 0.186, 9.128], [1.361, 7.905, 12.892], [7.186, 9.444, 6.944], [7.6, 1.351, 16.281], [4.034, 10.264, 23.634], [4.105, 9.298, 19.932], [9.177, 8.02, 19.432], [9.27, 2.618, 21.633], [7.53, 7.824, 23.589], [7.536, 10.267, 23.637], [5.781, 3.865, 23.217], [5.88, 2.982, 19.517], [7.533, 1.207, 22.112], [10.491, 1.233, 15.959], [7.5, 1.47, 19.958], [4.031, 2.572, 23.584], [0.397, 0.14, 17.916], [4.036, 6.452, 22.111], [9.283, 0.088, 21.823], [1.916, 3.795, 17.562], [4.03, 5.015, 23.642], [9.122, 9.523, 17.908], [2.276, 2.611, 21.631], [0.536, 5.011, 23.646], [9.278, 7.865, 21.631], [5.785, 0.089, 21.819], [5.924, 4.3, 17.817], [6.21, 8.211, 13.285], [9.306, 1.565, 18.12], [2.177, 2.654, 19.452], [7.532, 6.859, 20.039], [0.468, 4.027, 19.521], [5.786, 9.117, 23.209], [5.779, 2.615, 21.629], [4.259, 5.514, 18.264], [7.531, 5.016, 23.646], [9.254, 2.945, 19.603], [5.695, 1.536, 18.11], [0.526, 2.569, 23.587], [9.28, 3.866, 23.221], [5.909, 8.109, 19.569], [5.785, 5.336, 21.827], [3.943, 1.485, 20.004], [7.533, 6.455, 22.117], [4.129, 6.709, 19.967], [3.472, 7.794, 15.23], [2.287, 9.114, 23.209], [0.537, 6.449, 22.114], [7.493, 0.262, 18.276], [3.908, 5.225, 16.172], [2.292, 7.861, 21.625], [7.526, 2.573, 23.589], [4.04, 7.822, 23.582], [9.284, 5.339, 21.834], [2.4, 8.061, 19.551], [4.033, 1.203, 22.109], [0.336, 5.514, 18.037], [0.424, 6.717, 19.819], [9.191, 7.501, 12.736], [0.548, 1.448, 19.956], [0.541, 7.82, 23.581], [7.53, 9.329, 19.773], [2.284, 5.333, 21.824], [9.284, 9.118, 23.214], [4.001, 2.382, 15.864], [8.537, 8.966, 15.023], [0.534, 10.26, 23.64], [7.366, 5.563, 16.98], [4.121, 0.158, 18.444], [3.953, 3.945, 19.461], [2.281, 0.085, 21.82], [0.532, 1.201, 22.114], [2.282, 3.865, 23.217], [2.295, 1.099, 18.045], [5.786, 7.864, 21.625], [5.905, 2.634, 16.358], [9.033, 6.568, 17.905], [2.077, 7.823, 16.362], [0.951, 9.33, 16.294], [5.482, 8.194, 16.533], [4.752, 6.449, 14.862], [3.065, 8.914, 17.746], [9.26, 4.064, 17.282], [7.617, 3.995, 19.676], [7.056, 4.077, 15.471], [9.091, 2.401, 16.134], [0.874, 6.354, 16.216], [7.844, 7.609, 14.185], [0.73, 9.19, 19.305], [2.847, 3.713, 15.918], [2.365, 6.542, 18.114], [10.167, 9.956, 15.073], [1.738, 3.867, 14.406], [5.811, 6.811, 17.956], [9.179, 3.22, 14.36]]}, "structure_after_r2SCAN": {"cell_angstrom": [10.5, 10.5, 29.0], "elements": "O O O O O O Si O O O O Si O Si O O O O O O Si Si O O O Si O O Si Si O O Si O O O Si Si O O O Si O Si O Si O O O O O Si Si Si O O Si Si O Si O Si O Si O O O Si O O O Si O O O Hf O O O Hf Hf Hf O O O Hf Hf O O O O O O O O O O O Hf O O Hf O Hf O Hf O O Hf Hf O O Hf O O Hf Hf Hf O O O O O Hf Hf Hf O O O O O O Hf O O O Hf Hf O O Hf Hf O O Li O Nb O Li Li O O O O Nb O Nb O Nb O Li O O O", "tags": "10001101011011010100010001101011110100110100101110011000110110110010001012112222121121221212222111111221211221212112211222212111121221121112221211111111111111111111", "positions_angstrom": [[0.255, 5.385, 12.735], [0.661, 9.747, 8.329], [6.392, 0.08, 6.065], [7.056, 6.276, 7.954], [9.514, 1.081, 12.006], [6.735, 4.348, 9.95], [3.548, 4.322, 8.576], [1.513, 0.084, 12.633], [1.014, 5.761, 5.706], [1.817, 9.041, 10.574], [5.82, 9.624, 17.782], [2.032, 4.522, 6.005], [4.616, 6.525, 12.015], [7.32, 8.978, 9.882], [0.21, 8.219, 6.211], [8.714, 1.986, 9.588], [8.786, 9.761, 7.054], [3.721, 5.331, 9.819], [6.623, 9.384, 8.479], [3.448, 2.837, 9.224], [7.683, 5.137, 8.885], [5.169, 8.058, 12.005], [4.848, 4.446, 7.607], [6.923, 8.059, 6.129], [3.56, 4.6, 5.354], [9.772, 6.911, 9.499], [5.048, 3.952, 11.777], [0.083, 6.417, 8.118], [1.584, 10.229, 9.54], [8.781, 2.547, 8.079], [6.103, 8.231, 10.673], [2.656, 4.798, 12.149], [2.188, 9.129, 12.143], [6.616, 6.955, 15.536], [0.452, 0.403, 5.951], [0.985, 2.773, 12.161], [10.4, 6.648, 6.508], [6.131, 1.59, 6.632], [0.348, 6.975, 10.672], [8.699, 5.918, 14.67], [1.228, 3.154, 5.556], [1.341, 4.192, 12.845], [7.602, 1.926, 7.191], [0.953, 1.858, 6.517], [8.74, 8.21, 9.518], [5.069, 4.354, 6.0], [8.766, 5.731, 9.909], [3.825, 8.998, 12.215], [7.128, 2.263, 11.598], [2.431, 1.623, 7.127], [10.278, 2.245, 7.572], [0.626, 1.244, 11.829], [8.264, 1.283, 10.976], [3.51, 1.493, 8.319], [5.62, 2.829, 5.68], [5.017, 1.381, 7.785], [8.09, 4.497, 14.171], [6.635, 3.804, 11.496], [8.871, 6.285, 6.021], [4.016, 5.15, 11.409], [0.902, 1.0, 10.255], [7.275, 6.494, 6.363], [7.413, 4.632, 12.678], [0.148, 6.947, 12.284], [2.263, 4.556, 7.617], [8.531, 4.134, 7.947], [7.663, 10.315, 10.718], [10.399, 9.663, 6.884], [6.222, 5.468, 5.608], [3.064, 0.186, 9.128], [1.375, 7.905, 12.865], [7.186, 9.444, 6.944], [7.589, 1.445, 16.193], [4.024, 10.408, 23.54], [4.092, 9.427, 19.846], [9.168, 8.13, 19.339], [9.26, 2.762, 21.538], [7.52, 7.968, 23.494], [7.526, 10.411, 23.543], [5.771, 4.009, 23.122], [5.874, 3.095, 19.421], [7.522, 1.351, 22.018], [10.471, 1.304, 15.848], [7.504, 1.605, 19.863], [4.021, 2.715, 23.49], [0.393, 0.236, 17.81], [4.026, 6.596, 22.017], [9.273, 0.232, 21.729], [1.962, 3.914, 17.495], [4.02, 5.159, 23.548], [9.114, 9.619, 17.822], [2.266, 2.755, 21.537], [0.526, 5.155, 23.552], [9.268, 8.009, 21.537], [5.775, 0.232, 21.725], [5.886, 4.388, 17.721], [6.214, 8.23, 13.223], [9.311, 1.66, 18.025], [2.174, 2.769, 19.368], [7.52, 6.982, 19.937], [0.466, 4.147, 19.424], [5.775, 9.26, 23.115], [5.769, 2.759, 21.534], [4.235, 5.617, 18.175], [7.521, 5.16, 23.552], [9.255, 3.059, 19.499], [5.689, 1.64, 18.026], [0.516, 2.713, 23.493], [9.27, 4.01, 23.127], [5.892, 8.225, 19.471], [5.774, 5.48, 21.733], [3.936, 1.603, 19.906], [7.523, 6.599, 22.022], [4.118, 6.834, 19.866], [3.484, 7.897, 15.131], [2.277, 9.257, 23.115], [0.527, 6.593, 22.02], [7.488, 0.369, 18.196], [3.91, 5.327, 16.071], [2.282, 8.004, 21.53], [7.515, 2.717, 23.495], [4.03, 7.966, 23.488], [9.274, 5.483, 21.74], [2.398, 8.183, 19.46], [4.023, 1.346, 22.015], [0.343, 5.628, 17.944], [0.419, 6.843, 19.723], [9.203, 7.549, 12.672], [0.539, 1.581, 19.871], [0.531, 7.964, 23.487], [7.514, 9.451, 19.686], [2.274, 5.477, 21.73], [9.274, 9.262, 23.12], [4.013, 2.473, 15.784], [8.537, 9.052, 14.934], [0.524, 10.404, 23.546], [7.365, 5.632, 16.949], [4.107, 0.272, 18.35], [3.949, 4.066, 19.393], [2.271, 0.229, 21.726], [0.522, 1.345, 22.02], [2.272, 4.009, 23.123], [2.282, 1.207, 17.955], [5.776, 8.008, 21.53], [5.908, 2.7, 16.266], [9.039, 6.669, 17.814], [2.092, 7.913, 16.267], [0.943, 9.404, 16.211], [5.507, 8.3, 16.448], [4.768, 6.546, 14.796], [3.072, 9.018, 17.649], [9.282, 4.144, 17.183], [7.621, 4.12, 19.522], [7.078, 4.161, 15.419], [9.083, 2.484, 16.044], [0.9, 6.432, 16.108], [7.859, 7.671, 14.13], [0.736, 9.31, 19.207], [2.865, 3.802, 15.843], [2.349, 6.659, 18.021], [10.156, 10.033, 15.0], [1.673, 3.863, 14.382], [5.798, 6.902, 17.872], [9.168, 3.286, 14.259]]}, "run_times": ["melt and quench of 2 cells with the learned potential PET-MAD, 64 runs (164 atoms): 2,127 to 5,883 s each on 4 vCPUs (AMD EPYC, Intel Xeon).", "r²SCAN relaxation, 125 runs (164 atoms): 100 to 627 s each on 16 vCPUs (AMD EPYC, Intel Xeon).", "HSE06 single point, 4 runs (164 atoms): 667 to 823 s each on 16 vCPUs (AMD EPYC, Intel Xeon)."]}